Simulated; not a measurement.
{"material": "amorphous Ti₅₀Si₂₄La₁₃Nb₁₃ oxide", "nominal_atomic_percent": {"La": 4.33, "Nb": 4.33, "O": 66.67, "Si": 8.0, "Ti": 16.67}, "how_its_cells_were_made": "The learned potential PET-MAD-S 1.6 cooled 6 melts of about 100 atoms (starting temperature 3100 to 3900 K) at 67 to 87 K/ps, with its pressure corrected to DFT's, to 45% of their starting temperature, and then to 300 K in a few ps. VASP, in r²SCAN+rVV10 without spin, then relaxed each glass's atoms and volume at 0 K. Springs kept the hot anions from pairing. So fast a quench leaves more disorder than a real glass has, and the composition may really crystallise or unmix.", "cell": "Number 3 of 6. One cell's values scatter about the glass's.", "atoms_in_the_cell": {"La": 4, "Nb": 4, "O": 66, "Si": 8, "Ti": 17}, "structure": {"method": "A learned potential's quench, last relaxed in r²SCAN+rVV10 by our DFT code.", "cubic_cell_side_angstrom": 10.916, "positions_angstrom": {"La": [[6.39, 6.0, 9.72], [3.11, 1.76, 6.88], [0.4, 9.83, 10.24], [10.37, 6.14, 0.71]], "Nb": [[9.26, 4.3, 8.45], [8.03, 8.59, 1.43], [1.92, 6.8, 5.29], [1.05, 2.42, 0.81]], "O": [[10.33, 10.01, 7.65], [7.35, 4.31, 8.04], [8.46, 10.01, 2.64], [8.94, 2.92, 9.71], [1.7, 0.01, 6.3], [9.16, 0.25, 9.6], [0.13, 10.28, 1.77], [8.73, 1.76, 3.47], [8.83, 1.54, 1.01], [1.07, 8.23, 6.08], [5.14, 3.3, 5.99], [6.9, 1.34, 10.13], [7.65, 10.21, 7.68], [2.73, 5.61, 1.65], [6.39, 9.14, 0.81], [4.69, 8.57, 2.98], [5.53, 5.48, 2.46], [4.39, 1.01, 4.96], [9.23, 8.6, 0.06], [7.43, 3.97, 1.62], [2.29, 7.77, 3.48], [10.12, 0.35, 4.98], [2.1, 2.09, 4.61], [4.71, 0.31, 2.28], [3.32, 5.67, 4.12], [2.28, 0.25, 8.89], [0.05, 6.58, 4.27], [2.44, 1.64, 1.71], [8.81, 7.82, 5.09], [7.09, 7.52, 3.22], [9.55, 7.54, 2.47], [2.01, 3.43, 10.4], [6.93, 5.84, 5.07], [4.12, 7.53, 0.82], [0.1, 1.88, 2.73], [7.24, 0.69, 5.37], [4.6, 10.02, 7.61], [2.73, 9.72, 1.15], [3.14, 6.75, 6.78], [2.79, 4.42, 8.06], [7.74, 6.51, 0.99], [2.46, 8.54, 9.55], [0.4, 1.19, 10.66], [6.12, 2.39, 3.19], [6.3, 8.36, 5.76], [10.52, 3.08, 5.02], [2.28, 10.54, 3.62], [1.12, 5.17, 5.84], [1.23, 4.11, 3.23], [9.04, 4.84, 3.34], [4.61, 1.97, 8.65], [5.27, 5.46, 7.48], [9.11, 5.72, 9.54], [9.41, 5.1, 6.61], [10.44, 3.75, 1.09], [4.57, 10.69, 10.5], [9.15, 1.48, 7.26], [10.83, 9.23, 4.0], [5.04, 3.16, 0.34], [0.26, 3.91, 8.44], [6.35, 7.92, 8.67], [3.78, 3.41, 2.9], [1.31, 5.86, 9.91], [3.93, 6.27, 9.44], [1.11, 7.78, 0.78], [7.6, 3.2, 5.5]], "Si": [[7.23, 7.44, 4.85], [9.04, 0.03, 7.98], [10.0, 7.84, 3.97], [3.75, 5.76, 7.9], [8.47, 1.53, 10.37], [0.78, 2.69, 3.97], [2.75, 4.65, 2.96], [1.59, 4.42, 9.2]], "Ti": [[10.3, 4.95, 5.12], [0.36, 9.99, 5.98], [7.45, 5.67, 2.62], [6.21, 9.16, 7.42], [3.53, 10.02, 9.11], [4.64, 9.67, 1.42], [5.45, 3.6, 2.03], [9.9, 0.1, 3.08], [6.49, 4.47, 6.37], [1.6, 9.29, 2.46], [3.33, 1.03, 3.34], [5.13, 1.59, 10.23], [4.02, 6.99, 2.64], [8.73, 1.68, 5.43], [5.98, 1.95, 4.92], [2.61, 7.12, 10.73], [8.99, 3.03, 2.17]]}}, "density": {"method": "The volume that VASP's r²SCAN+rVV10 gave after the learned potential's quench.", "known_error": "It was 4% from the measured density (root mean square) in 45 oxide glasses and dense films.", "g_per_cm3": 3.86}, "thermal_conductivity": {"method": "Calculated by the harmonic theory of Allen and Feldman, in r²SCAN+rVV10 without spin, by our plane-wave PAW DFT code. That relaxed the cell's atoms again at its volume, to 0.003 eV/Å, and found its force constants by perturbation theory, at 500 eV and Γ. They were interpolated to 4×4×4 wavevectors, with the long-ranged forces of the Born charges. A mode's diffusivity sums its couplings to the others by the heat flux, and we gave that sum's delta function a Gaussian's standard deviation of 1.2 meV, which is four spacings of the lower half of the modes. The modes have Bose–Einstein statistics, and the structure is frozen at every temperature. Anharmonicity, the long free paths of sound waves, any electrons' heat and a film's interfaces are left out.", "known_error": "It usually reads low, and it failed its check on films. For about 55 bulk oxide glasses at room temperature, it gave a median 0.8 of the measured value, and 0.65 to 1.1 for eight in ten. About a quarter of those were measured as diffusivities, which we multiplied by our own heat capacities. For 19 oxide and nitride films the median was 0.8 too, but that range was 0.5 to 1.6, and it predicted the changes between one laboratory's films no better than assuming none. In–Zn and In–Ga–Zn oxides read 0.45 to 0.75, and no oxide of Hf or Zr could be checked. Other temperatures are nearly unchecked, and the cold values can be much lower still, as Si₃N₄'s was at 100 K.", "at_300_k_w_per_m_k": 0.833, "along_x_y_and_z_at_300_k_w_per_m_k": [0.891, 0.864, 0.744], "by_temperature_w_per_m_k": {"100 K": 0.416, "150 K": 0.576, "200 K": 0.69, "250 K": 0.772, "300 K": 0.833, "400 K": 0.913, "500 K": 0.96, "600 K": 0.989}}, "dielectric_response": {"method": "Perturbation theory in r²SCAN+rVV10 by our DFT code, on a shifted 2×2×2 mesh, with the ions' part from the harmonic modes at Γ. One soft mode can dominate that part in a cell.", "known_error": "These weren't themselves checked against measurements. In 356 oxide cells both constants were a median 2% above those of a method in VASP, whose static constant erred by about 25% against measured oxides. That one was 1.6 to 1.8 times too high for five of nine films with much La or Zr, and only 0.4 to 0.6 of the four highest measured constants, those of Nb₂O₅, SrTa₂O₆, LaLuO₃ and a bismuth borate.", "electronic_dielectric_constant": 4.05, "static_dielectric_constant": 16.8, "mean_born_charges_e": {"La": 4.53, "Nb": 5.58, "O": -2.26, "Si": 3.75, "Ti": 4.65}}, "run_times": ["r²SCAN+rVV10 relaxation, perturbation theory with a field and Allen–Feldman sums in our DFT code (99 atoms): 530 s on 16 vCPUs (AMD EPYC)."]}